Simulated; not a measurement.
{"formula": "Bi4SnS7", "space_group": "Cm", "property": "a calculation that gave no result", "of": {"calculation": "an absorption spectrum with spin–orbit coupling", "settings": {"gap": "HSE06", "wavelength": 589, "thickness": 500}}, "method": {"name": "an absorption spectrum with spin–orbit coupling, for the crystal as relaxed in r²SCAN+rVV10", "program": "dft"}, "notes": ["The remaining notes are on the crystal's structure and ground state.", "The ground state's two gaps alone don't show whether spin–orbit coupling has inverted the bands.", "Without spin–orbit coupling, the gap in r²SCAN+rVV10 of a compound of Pb, Bi or Po can be far wider than the real one, as it is in PbTe and Bi₂Te₃.", "With spin–orbit coupling a gap in r²SCAN+rVV10 is usually too narrow, unless the bands are inverted, so it needn't be nearer the real one than the gap without."], "caution": "The crystal's structure or ground state is in some doubt; see the notes after the results.", "structure": {"cell": {"a": 13.309, "b": 3.944, "c": 11.829, "beta": 103.16}, "sites": [["Bi", "2a", 0, 0, 0], ["Bi", "2a", 0.1171, 0, 0.4364], ["Bi", "2a", 0.3113, 0, 0.1896], ["Bi", "2a", 0.6856, 0, 0.8164], ["Sn", "2a", 0.8733, 0, 0.5639], ["S", "2a", 0.0433, 0, 0.7807], ["S", "2a", 0.2571, 0, 0.642], ["S", "2a", 0.348, 0, 0.9546], ["S", "2a", 0.5078, 0, 0.5071], ["S", "2a", 0.6591, 0, 0.0437], ["S", "2a", 0.7468, 0, 0.349], ["S", "2a", 0.9581, 0, 0.2201]], "relaxed_in": "r²SCAN+rVV10", "starting_structure": "a calculated one from the Alexandria database"}, "ground_state": {"method": "r²SCAN+rVV10", "program": "dft", "energy_above_hull_meV_per_atom": 49, "magnetic_order": "none"}, "notes_on_the_results": {"notes": ["With spin–orbit coupling r²SCAN's bands have no gap, against 0.55 eV without it, and a metal's spectrum with the coupling hasn't been set up here.", "The remaining notes are on the crystal's structure and ground state.", "Another structure of this formula, one built by analogy with a form of SnSb₄S₇, in space group P2_1/m, lies 23 meV per atom below the crystal."]}, "run_times": {"this_calculation": ["r²SCAN single point, 2 runs (12 atoms): 9 s (36 k-points) and 22 s (150 k-points) on 4 vCPUs (AMD EPYC).", "r²SCAN single point with band energies, 3 runs (12 atoms, 80 k-points): from 11 s (bands at 40 k-points) to 25 s (bands at 141 k-points) on 16 vCPUs (AMD EPYC), summing to 52 s.", "r²SCAN single point with band energies, 2 runs (12 atoms, 80 k-points): 20 s (bands at 15 k-points) and 25 s (bands at 30 k-points) on 4 vCPUs (AMD EPYC).", "r²SCAN+SOC single point with band energies (12 atoms, 60 k-points, with a search for the band edges over many further k-points): 41 s on 16 vCPUs (AMD EPYC).", "Together these used 30 vCPU-minutes."]}}